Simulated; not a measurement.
{"formula": "Rb3Pb2NpTe6", "space_group": "C2/m", "property": "Mössbauer parameters", "of": {"nucleus": "237Np"}, "method": {"name": "r²SCAN+rVV10", "program": "dft", "known_error": "In our tests its isomer shifts missed 6 measured ones by 6 mm/s on average, of a range of 92."}, "notes": ["The parameters are for atoms at rest. They are calculated with harder PAW data than usual. Velocities are for the γ ray of 59.54 keV.", "The isomer shift is against NpAl₂, from the density at the nucleus by a straight line that is fitted to the measured shifts of 6 sites. So few sites, of which only one is in a metal, make the known error itself unsure. The one of Np(VI) was missed by 16 mm/s when it was left out of the fit. We haven't compared this nucleus's calculated couplings with measured ones.", "Spin–orbit coupling is left out, which can move the gradients at and beside Pb, Np and Te. In our tests it moved some heavy elements' by next to nothing, and Bi's in Bi₂Se₃ by over half.", "The remaining notes are on the crystal's structure and ground state.", "A partly filled 5f shell has several states in r²SCAN, and a calculation can end in one that is up to 0.1 eV per atom above the lowest, with another gap and another ranking of the magnetic orders. In our tests, r²SCAN's volumes for metals with moments on uranium, plutonium or americium ran from 6% too small to 15% too large.", "The ground state's moments on neptunium are the spins alone, without the orbital moments that spin–orbit coupling brings. The real moments on neptunium, and their order, may be quite different, and in many such metals they vanish.", "r²SCAN+rVV10 can give a metal moments that are too large, or that the real one lacks, and can choose the wrong order."], "caution": "Some of these results are doubtful; see the notes after them.", "values": {"sites": {"Np": {"isomer_shift_mm_per_s": 1, "quadrupole_coupling_mm_per_s": null}}}, "structure": {"cell": {"a": 7.976, "b": 13.807, "c": 8.823, "beta": 107.47}, "sites": [["Rb", "2a", 0, 0, 0], ["Rb", "4g", 0, 0.326, 0], ["Pb", "4h", 0, 0.1653, 0.5], ["Np", "2d", 0, 0.5, 0.5], ["Te", "4i", 0.253, 0, 0.7067], ["Te", "8j", 0.226, 0.3413, 0.7033]], "relaxed_in": "r²SCAN+rVV10", "starting_structure": "a calculated one from the Alexandria database"}, "ground_state": {"method": "r²SCAN+rVV10", "program": "dft", "energy_above_hull_meV_per_atom": 41, "magnetic_order": "antiferromagnetic", "kind_of_order_is_decided_in_this_method": false}, "notes_on_the_results": {"notes": ["At Np the quadrupole coupling comes out as 15.26 mm/s in size. That isn't given as a value, since a coarser mesh of k-points changes it by 17.37 mm/s.", "No quadrupole coupling is given as a value, since the f shell may be partly filled, and this calculation can't be relied on for which of its orbitals are filled.", "No hyperfine field is given, since at Np it usually comes mostly from the 5f electrons' orbital moment, which needs spin–orbit coupling.", "The remaining notes are on the crystal's structure and ground state.", "The magnetic order is undecided, since the orders that were compared may have ended in different structures or states.", "The ground state's Fermi level lies about 0.4 eV below a gap of about 0.7 eV, with 2 holes between them for every 24 atoms. DFT can miss strong correlation in the 5f bands of neptunium, so the real states at the Fermi level may be quite different."]}, "run_times": {"this_property": ["r²SCAN+rVV10 single point with electric field gradients, 2 runs (24 atoms, spin-polarised, 800 eV cutoff): 8.5 min (96 k-points) and 27 min (216 k-points) on 32 vCPUs (Intel Xeon)."]}}